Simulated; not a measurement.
{"formula": "Bi2Fe4O9", "space_group": "Pbam", "property": "the gap and the moments in a hybrid functional", "method": {"name": "a hybrid functional, starting from the crystal as relaxed in r²SCAN+U (U = 2.5 eV on Fe)", "program": "dft", "settings": {"hybrid": "PBE0"}, "run_in": "PBE0", "as_run": ["The DFT code calculated the crystal as relaxed in r²SCAN+U, with no atom moved and in its magnetic order, in PBE0, which has 25% exact exchange at every range, with the rest of exchange and correlation from PBE."], "in_general": "Bands and any moments are made self-consistent in the hybrid from the ground state's magnetic order, with atoms held and without spin–orbit coupling. The less a crystal screens, the more exact exchange it needs. In our tests against 125 nonmagnetic solids' measured gaps, HSE06 was mostly nearer where PBE0 gave under 5 eV, which averaged 0.5 too wide. PBE0 was nearer above. Beyond 6.5 eV both fell short. The DFT code gives the levels and the moments, and our own scripts find the band edges among them.", "caveats": ["Spin–orbit coupling, which is left out, may narrow this gap. In our tests on 266 insulators with bismuth, pooled over methods from PBE and r²SCAN to hybrids and G₀W₀, it took 0.45 eV off the gap in the median, and up to 1.7."]}, "notes": ["The DFT code calculated the crystal as relaxed in r²SCAN+U, with no atom moved and in its magnetic order, in PBE0, which has 25% exact exchange at every range, with the rest of exchange and correlation from PBE."], "values": {"band_gap_by_PBE0_in_eV": 4.36}, "structure": {"cell": {"a": 8.036, "b": 8.462, "c": 6.036}, "sites": [["Bi", "4g", 0.1796, 0.3245, 0], ["Fe", "4e", 0, 0, 0.2592], ["Fe", "4h", 0.1474, 0.6638, 0.5], ["O", "2d", 0, 0.5, 0.5], ["O", "4g", 0.1503, 0.0692, 0], ["O", "4h", 0.134, 0.0931, 0.5], ["O", "8i", 0.1304, 0.7938, 0.2415]], "relaxed_in": "r²SCAN+U (U = 2.5 eV on Fe)", "starting_structure": "a measured one from the Crystallography Open Database"}, "notes_on_the_results": {"notes": ["Band gap (PBE0): 4.36 eV, indirect. The least direct gap is 4.37 eV. That is in the zone of the magnetic cell, which is twice as large as the crystal's primitive cell and folds its bands. Spin–orbit coupling, which is left out, may narrow this gap. In our tests on 266 insulators with bismuth, pooled over methods from PBE and r²SCAN to hybrids and G₀W₀, it took 0.45 eV off the gap in the median, and up to 1.7. r²SCAN+U's own gap is 2.60 eV, and its least direct gap is 2.61 eV.", "Moments in PBE0: Fe1 4.00 (3.95 before), Fe2 3.74 (3.69 before), O4 0.03 to 0.18 (0.02 to 0.18 before) μB, with a net moment of 0.00 μB per formula unit."]}, "run_times": {"this_calculation": ["PBE0 single point with band energies (60 atoms, 6 k-points, bands at 4 k-points, spin-polarised): 2.9 min on 32 vCPUs (AMD EPYC)."]}}